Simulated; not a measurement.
{"material": "amorphous Ga₇₅Zn₂₅ oxide", "family": "amorphous oxide semiconductors", "design": {"base": "Ga", "second": "Zn", "second_percent": 25, "third": null, "third_percent": 0, "fourth": null, "fourth_percent": 0}, "nominal_atomic_percent": {"Ga": 31.58, "O": 57.89, "Zn": 10.53}, "method": "One cell of this glass, which learned potentials quenched from the melt and DFT then relaxed. One cell's values scatter about the glass's. Springs kept the hot anions from pairing. So fast a quench leaves more disorder than a real glass has, and the composition may really crystallise or unmix. VASP then calculated the cells in r²SCAN+rVV10 at one k-point, without spin. A cell counts as relaxed if no force is over 0.15 eV/Å. A learned potential proposes how the ions follow a strain or a field, and directions in which it slides are pinned. That can leave one cell's modulus a fifth too high. The moduli are Voigt's averages, an upper bound. Neighbours are counted within 1.32 times the cation's usual distance to its three nearest anions, and their means are over the cations. The mean bond length averages each kind of bond's median. The formation energy is from the elements' crystals and molecules, whose runs had their own cutoff and k-meshes, with no correction. The electrons' responses are plain r²SCAN's. The spectrum is of independent electrons on a finer mesh, with the empty bands raised by HSE06's shift. Tauc's line is fitted where α is 30,000 to 200,000 per cm, and no gap is given where it ends well below the cells' lowest transitions. The index is at 633 nm, from ε∞ in a finite field, with that spectrum's dispersion.", "check_against_measurements": {"summary": "Against measurements on dense films and bulk glasses of oxides and oxynitrides, this method's mean error, and its root-mean-square error in a change, were: density 1% low and 5% (45 cases); Young's modulus 18% low and 21% (29 cases); index 1% high and 3% (34 cases); dielectric constant κ 3% low and 37% (76 cases); Tauc gap 13% low and 23% (31 cases, and 1 with no value). Over amorphous materials of all sorts, they were 1% high and 2% for 50 bond lengths, and 1% high and 13% for 53 coordination numbers. No formation energy or thermal conductivity was compared.", "properties": {"density": {"bar": "met", "least_change_taken_as_resolved": "12%"}, "Young's modulus": {"bar": "missed, with an error in a change of 21% (23% among films), against a bar of 11% and 64% for predicting no change", "least_change_taken_as_resolved": "26%"}, "refractive index": {"bar": "missed, with an error in a change of 4.1% among films, against a bar of 3.5% and 19% for predicting no change", "least_change_taken_as_resolved": "7%"}, "dielectric constant κ": {"bar": "missed, with an error in a change of 37% (45% among films), against a bar of 15% and 90% for predicting no change", "least_change_taken_as_resolved": "57%"}, "mean bond length": {"bar": "missed, with an error in a change of 2.7% among films, against a bar of 2% and 22% for predicting no change", "least_change_taken_as_resolved": "4%"}, "mean coordination number": {"bar": "missed, with an error in a change of 13% (15% among films), against a bar of 10% and 69% for predicting no change", "least_change_taken_as_resolved": "17%"}}}, "atoms_in_the_cell": {"Ga": 32, "O": 59, "Zn": 11}, "density_g_per_cm3": 5.218, "youngs_modulus_gpa": 99.064, "mean_coordination": 4.558, "mean_bond_length_angstrom": 1.918, "formation_energy_ev_per_atom": -1.905, "static_dielectric_constant": 11.275, "refractive_index": 1.899, "bulk_modulus_gpa": 67.693, "shear_modulus_gpa": 39.433, "electronic_dielectric_constant": 3.491, "hse06_gap_between_levels_at_gamma_ev": 3.248, "failures": [], "structure_from_the_learned_potential": {"cubic_cell_side_angstrom": 10.804, "positions_angstrom": {"Ga": [[7.762, 2.9, 2.352], [6.093, 1.285, 4.144], [3.758, 7.898, 5.776], [4.914, 3.971, 4.729], [0.944, 9.256, 0.161], [6.504, 6.737, 5.343], [9.742, 1.63, 0.161], [2.095, 2.938, 0.752], [1.67, 0.905, 9.611], [0.157, 10.783, 4.613], [7.967, 0.983, 8.795], [10.785, 3.186, 5.881], [9.233, 5.882, 6.768], [8.406, 10.548, 2.56], [2.813, 0.14, 6.86], [2.647, 8.318, 8.823], [6.883, 9.873, 6.716], [7.702, 6.572, 9.655], [10.639, 2.672, 2.806], [5.543, 9.162, 9.565], [0.808, 8.115, 6.048], [1.966, 6.158, 1.003], [0.035, 7.0, 9.266], [2.024, 4.455, 9.217], [2.815, 1.608, 3.546], [5.522, 1.733, 7.257], [10.27, 0.29, 7.331], [4.707, 6.811, 2.854], [3.445, 10.519, 0.872], [2.763, 9.316, 3.308], [7.713, 7.315, 1.856], [4.906, 6.119, 8.36]], "O": [[1.436, 9.345, 4.518], [7.6, 5.552, 6.077], [0.822, 1.171, 3.334], [5.795, 10.288, 8.141], [6.371, 5.365, 9.187], [4.637, 2.352, 3.86], [0.277, 0.265, 10.782], [4.209, 8.311, 4.023], [0.241, 2.866, 1.003], [3.024, 6.216, 2.52], [3.759, 1.56, 7.667], [8.081, 0.461, 10.563], [10.274, 8.515, 10.165], [1.411, 2.749, 9.496], [3.151, 4.27, 5.147], [10.213, 6.877, 5.562], [0.258, 3.975, 4.23], [2.469, 9.858, 9.866], [5.061, 6.863, 6.603], [2.21, 9.163, 1.543], [9.129, 6.632, 8.426], [6.11, 0.569, 5.841], [9.39, 3.971, 6.866], [2.682, 4.631, 0.156], [5.142, 10.225, 0.218], [1.285, 0.354, 7.878], [5.691, 3.385, 6.318], [9.163, 4.036, 2.502], [10.349, 1.417, 5.799], [2.443, 3.129, 2.557], [3.247, 9.177, 7.019], [8.409, 10.532, 7.527], [8.372, 6.869, 3.526], [7.33, 2.716, 4.151], [7.177, 8.452, 5.603], [10.536, 9.597, 6.248], [6.519, 2.773, 1.017], [2.923, 1.355, 0.212], [6.687, 2.242, 8.596], [2.527, 1.146, 5.352], [8.429, 6.217, 0.49], [0.403, 5.743, 1.894], [1.181, 7.613, 7.891], [9.089, 1.454, 2.043], [6.656, 0.31, 2.719], [0.299, 5.168, 9.456], [4.374, 7.727, 9.202], [9.765, 1.537, 8.696], [3.337, 5.185, 8.155], [8.382, 9.034, 1.553], [7.163, 8.315, 9.636], [5.908, 7.277, 1.65], [1.72, 7.348, 10.406], [9.338, 10.073, 4.018], [2.199, 6.975, 5.492], [3.6, 0.094, 2.77], [8.923, 3.354, 10.348], [5.531, 5.66, 4.122], [1.267, 3.827, 7.044]], "Zn": [[2.83, 2.791, 6.454], [8.594, 9.351, 10.461], [2.267, 5.424, 6.511], [9.874, 4.768, 0.687], [2.076, 4.776, 3.526], [6.964, 3.606, 10.081], [8.981, 8.331, 4.725], [7.604, 3.614, 5.895], [6.292, 0.854, 0.801], [9.904, 5.657, 3.432], [10.207, 3.475, 8.779]]}}, "structure_relaxed_by_dft": {"cubic_cell_side_angstrom": 10.741, "positions_angstrom": {"Ga": [[7.693, 2.92, 2.407], [6.032, 1.244, 4.145], [3.822, 7.817, 5.711], [4.869, 3.964, 4.683], [0.934, 9.227, 0.145], [6.636, 6.671, 5.082], [9.717, 1.629, 0.161], [2.107, 2.948, 0.726], [1.751, 0.893, 9.485], [0.203, 0.05, 4.502], [7.918, 1.019, 8.768], [0.001, 3.093, 5.89], [9.182, 5.738, 6.702], [8.396, 10.496, 2.524], [2.745, 0.108, 6.735], [2.665, 8.276, 8.73], [6.736, 9.795, 6.723], [7.675, 6.538, 9.57], [10.583, 2.723, 2.787], [5.483, 9.093, 9.563], [0.818, 8.003, 5.974], [1.915, 6.147, 0.993], [0.033, 6.98, 9.162], [1.992, 4.436, 9.113], [2.837, 1.687, 3.509], [5.387, 1.6, 7.337], [10.161, 0.135, 7.302], [4.689, 6.789, 2.761], [3.414, 10.478, 0.897], [2.771, 9.289, 3.335], [7.664, 7.311, 1.847], [4.929, 6.047, 8.214]], "O": [[1.513, 9.429, 4.665], [7.523, 5.445, 6.047], [0.873, 1.209, 3.243], [5.71, 10.311, 8.181], [6.358, 5.311, 9.128], [4.659, 2.387, 3.73], [0.358, 0.312, 0.012], [4.248, 8.29, 3.962], [0.235, 2.933, 0.983], [2.989, 6.258, 2.482], [3.604, 1.484, 7.754], [8.025, 0.47, 10.538], [10.236, 8.595, 9.906], [1.39, 2.718, 9.417], [3.107, 4.269, 5.095], [10.194, 6.663, 5.436], [0.232, 3.917, 4.256], [2.52, 9.803, 9.817], [5.108, 6.742, 6.464], [2.144, 9.145, 1.592], [9.083, 6.585, 8.316], [5.898, 0.499, 5.824], [9.304, 3.829, 6.869], [2.656, 4.65, 0.117], [5.122, 10.127, 0.295], [1.236, 0.16, 7.813], [5.505, 3.28, 6.319], [9.062, 4.11, 2.526], [10.345, 1.302, 5.795], [2.425, 3.202, 2.529], [3.299, 9.104, 6.957], [8.275, 10.519, 7.452], [8.13, 6.907, 3.628], [7.327, 2.629, 4.221], [7.112, 8.414, 5.616], [10.273, 9.275, 6.289], [6.453, 2.768, 1.058], [2.983, 1.39, 0.194], [6.635, 2.275, 8.534], [2.569, 1.272, 5.332], [8.43, 6.238, 0.479], [0.389, 5.753, 1.985], [1.26, 7.443, 7.78], [9.053, 1.496, 2.06], [6.637, 0.248, 2.74], [0.268, 5.147, 9.445], [4.37, 7.637, 9.117], [9.735, 1.469, 8.665], [3.35, 5.105, 8.055], [8.426, 8.976, 1.51], [7.128, 8.285, 9.495], [5.872, 7.267, 1.526], [1.666, 7.356, 10.347], [9.404, 9.98, 3.92], [2.225, 6.945, 5.332], [3.604, 0.128, 2.782], [8.844, 3.328, 10.29], [5.523, 5.589, 3.978], [1.253, 3.847, 7.036]], "Zn": [[2.909, 2.86, 6.511], [8.542, 9.313, 10.346], [2.236, 5.44, 6.445], [9.815, 4.766, 0.702], [2.013, 4.846, 3.512], [6.884, 3.594, 10.058], [8.954, 8.401, 4.92], [7.449, 3.503, 6.009], [6.243, 0.847, 0.85], [9.804, 5.679, 3.547], [10.134, 3.432, 8.751]]}}, "run_times": ["melt and quench on the learned potential PET-MAD-S 1.6 (with VASP's single points, to correct its pressure), 6 runs (100 to 102 atoms): 2,151 to 4,289 s each on 16 vCPUs (AMD EPYC, Intel Xeon).", "r²SCAN+rVV10 relaxation in VASP, 6 runs (100 to 102 atoms): 548 to 3,195 s each on 16 vCPUs (AMD EPYC, Intel Xeon).", "r²SCAN response to a field in VASP, 4 runs (100 to 102 atoms): 1,800 to 3,352 s each on 16 vCPUs (AMD EPYC, Intel Xeon).", "r²SCAN+rVV10 force constants in VASP, 4 runs (100 to 102 atoms): 1,301 to 2,912 s each on 16 vCPUs (AMD EPYC).", "r²SCAN+rVV10 elastic constants in VASP, 6 runs (100 to 102 atoms): 1,934 to 4,534 s each on 16 vCPUs (AMD EPYC).", "HSE06 levels in VASP, 4 runs (100 to 102 atoms): 362 to 382 s each on 16 vCPUs (AMD EPYC, Intel Xeon).", "r²SCAN optical spectrum in VASP, 4 runs (100 to 102 atoms): 2,249 to 2,847 s each on 16 vCPUs (AMD EPYC, Intel Xeon)."]}